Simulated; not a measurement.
{"formula": "NiPS", "space_group": "P2_13", "property": "Raman spectrum", "method": {"name": "harmonic modes at Γ, from force constants by displacements in r²SCAN", "program": "The DFT code, with our own scripts for the modes and their symmetries", "known_error": "In our tests on 8 metals, half of 23 measured Raman lines were met within 2.1%, but three were 13 to 15% off."}, "notes": ["Only a few kinds of bond are examined in naming a mode's motion, so it may also stretch others.", "The lines' areas aren't calculated.", "Scattering by magnons is left out.", "The k-points can move a metal's low modes far: in our tests a denser mesh raised one by half in one metal, and made a large imaginary one real in another.", "The remaining notes are on the crystal's structure and ground state.", "A real form can lie above another if it is made at high pressure or temperature. DFT can also misrank two forms, as r²SCAN puts rutile above anatase, and hcp Co above bcc."], "caution": "Some of these results are doubtful; see the notes after them.", "values": {"lines_allowed_by_symmetry": 14, "strongest_line_cm-1": null, "strongest_line_percent_of_area": null, "strongest_line_efficiency_1e-9_per_cm_per_sr": null, "total_efficiency_1e-9_per_cm_per_sr": null, "lines": [{"frequency_cm-1": 159, "symmetry": "T", "kinetic_energy_and_motion": "Ni 58%, P 21%, S 21%"}, {"frequency_cm-1": 166, "symmetry": "A", "kinetic_energy_and_motion": "Ni 63%, P 20%, S 17%"}, {"frequency_cm-1": 175, "symmetry": "E", "kinetic_energy_and_motion": "Ni 72%, P 17%"}, {"frequency_cm-1": 218, "symmetry": "T", "kinetic_energy_and_motion": "Ni 97%"}, {"frequency_cm-1": 259, "symmetry": "T", "kinetic_energy_and_motion": "Ni 38%, S 34%, P 28%"}, {"frequency_cm-1": 270, "symmetry": "E", "kinetic_energy_and_motion": "S 83%"}, {"frequency_cm-1": 271, "symmetry": "A", "kinetic_energy_and_motion": "Ni 37%, S 33%, P 30%"}, {"frequency_cm-1": 278, "symmetry": "T", "kinetic_energy_and_motion": "S 74%, Ni 15%"}, {"frequency_cm-1": 304, "symmetry": "T", "kinetic_energy_and_motion": "S 71%, Ni 19%"}, {"frequency_cm-1": 311, "symmetry": "E", "kinetic_energy_and_motion": "P 71%, Ni 23%"}, {"frequency_cm-1": 328, "symmetry": "T", "kinetic_energy_and_motion": "P 73%, Ni 17%"}, {"frequency_cm-1": 337, "symmetry": "T", "kinetic_energy_and_motion": "P 76%, S 16%"}, {"frequency_cm-1": 413, "symmetry": "A", "kinetic_energy_and_motion": "S 50%, P 50%; stretches P–S"}, {"frequency_cm-1": 440, "symmetry": "T", "kinetic_energy_and_motion": "P 54%, S 46%; stretches P–S"}], "optical_modes_by_where_symmetry_allows_them": {"Raman": "3A + 3E", "Raman and infrared": "8T"}}, "structure": {"cell": {"a": 5.54}, "sites": [["Ni", "4a", 0.0056, 0.0056, 0.0056], ["P", "4a", 0.611, 0.611, 0.611], ["S", "4a", 0.3887, 0.3887, 0.3887]], "relaxed_in": "r²SCAN", "starting_structure": "a measured one from the Crystallography Open Database"}, "ground_state": {"method": "r²SCAN", "program": "dft", "energy_above_hull_meV_per_atom": 32, "magnetic_order": "ferromagnetic", "kind_of_order_is_decided_in_this_method": false}, "notes_on_the_results": {"notes": ["In r²SCAN the crystal has no gap, so any laser would be in resonance.", "A separate calculation of its harmonic spectrum, by frozen waves, found no imaginary mode at its own wavevectors.", "The remaining notes are on the crystal's structure and ground state.", "The crystal lies 32 meV per atom above another structure of this formula, one built by analogy with a form of PdPS, in space group Pbcn.", "The magnetic order is undecided, since the lowest states are too close to rank with confidence. DFT often gives a metal weak moments that the real one lacks, so this one's may not be real."]}, "run_times": {"this_property": ["r²SCAN finite-difference Γ-point phonons with their ground state (12 atoms, 9×9×9 k-mesh, spin-polarised): 12 min on 16 vCPUs (AMD EPYC)."]}}